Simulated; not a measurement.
{"capacitor": "A film of tetragonal (P4mm) PbZr₀.₅Ti₀.₅O₃ (001), 16 cation planes thick, ending in (Zr,Ti)O₂ below and PbO above, at the polar bulk's lattice, between Cu(001) electrodes", "model": "It's a periodic stack at 0 K, which starts as one domain with abrupt, coherent interfaces, though the search may move their outermost anions. One slab of the electrode joins the film's top to the next image's bottom, which shorts the capacitor. The cell's area is 31.8 Å², each plane has 2 of the film's cations, and the electrodes are strained onto it. The alloy is one ordered arrangement, with the same composition in every layer, so its gap can differ from a random alloy's. All but three planes at each face of the film move sideways as one, so in its middle the octahedra can't tilt, nor the film polarise in its plane. Each electrode is centred on the fourfold axis of a simple perovskite's cell, and the stack is held to whatever symmetry it has.", "method": "Plane-wave PAW DFT in VASP 6.6.1 at 520 eV, with 8 irreducible k-points, Gaussian smearing of 0.15 eV and no spin. For each face the learned potential PET-MAD proposed structures, from the registries that keep a simple perovskite's fourfold axis, at one orientation of the electrode. Where it found several low ones, they were ranked by three DFT steps each, in a film of 9 cation planes whose middle was held as in the bulk. The whole stack's atoms and its third cell vector were then relaxed in r²SCAN+rVV10, with PET-MAD proposing the steps. Every other method is a single point on that structure. A barrier is the distance from the Fermi level to the film's band edge, extrapolated to its outermost cations along the straight line of the electrostatic potential at its middle's atoms, whose slope is the field. In a polar (001) fluorite that line is fitted with a tail from each face, which falls to 31% a plane, so its field is the one that the middle would have without the faces' distortions. r²SCAN+rVV10's edges are those of a crystal that repeats the film's middle, on a Γ-centred mesh and without spin–orbit coupling. Each other method's edges are those, moved by its difference from r²SCAN+rVV10 in the bulk. r²SCAN+rVV10, PBEsol, LDA and RPBE, whose gaps are too small, are each self-consistent in the whole stack. The values with HSE06's edges keep r²SCAN+rVV10's potential and Fermi level in the stack. HSE06's shift of the bulk's edges is calculated with the PAW file Pb_d, and everything else with Pb_d_GW. The polarisation is the Berry phase of the crystal that repeats the middle, and the displacement field adds the electrons' response to the film's field, by PBEsol's optical permittivity. A layer's offset is null where it lacks a fifth or more of the bulk's anions. A contact is a pair within 1.2 times the sum of its covalent radii, and isn't a bond where anions lie between two metals.", "known_errors": "These ideal interfaces miss our marks against measured ones, which are rough, oxidised and full of defects. Our 52 barriers with HSE06's edges are a mean of 0.6 eV (28%) off, counting three that we couldn't calculate as wholly wrong, and their changes between electrodes 0.47 eV (94%), with 71% of signs right. In GaN the Fermi level always came out too near the valence band, by up to 1.2 eV. In our own tests, HSE06 in the whole stack differed from its edges alone by a mean of 0.15 eV, and by up to 0.7 (25%). An electrode twice as thick moved two stacks' barriers by up to 0.07 eV (3%), and Quantum ESPRESSO matched VASP's PBEsol barriers to a mean of 0.01 eV (under 1%). The barriers' changes on switching also miss our mark. Eight are a mean of 0.7 eV (130%) from measured ones, which is worse than guessing no change. SrRuO₃'s screening length on BaTiO₃ is 2.1 and 3.4 times two measured ones. An electrode twice as thick moved two stacks' changes by 0.05 eV (14 and 10%). The four built-in voltages that we checked against measurements were a mean of 1.3 V (about 190%) off, and two had the wrong sign. These energies have no measured values to be checked against. Faces of nearly the same energy can have very different barriers, and the search can miss a lower one. Between HfO₂, Hf₀.₅Zr₀.₅O₂ and ZrO₂ on one electrode, beyond the usual shift between those films, 30% of the barriers differed by over 0.25 eV (14% of their mean), and the worst by 2.5 eV, which can reverse the change on switching. So such a difference may come from the face that was found, and not from the film or electrode.", "numerical_checks": {"polarised_upwards": "The relaxation took 8 DFT points, and left a largest force of 0.008 eV/Å. A single point with spin ended with no moment over 0.05 µB. A finer k-mesh moves PBEsol's barriers by up to 0.007 eV (0.3% of its gap), and the voltage across the film from -0.437 to -0.431 V (by 1%).", "polarised_downwards": "The relaxation took 7 DFT points, and left a largest force of 0.016 eV/Å. A single point with spin ended with no moment over 0.05 µB. A finer k-mesh moves PBEsol's barriers by up to 0.009 eV (0.4% of its gap), and the voltage across the film from 0.657 to 0.640 V (by 3%)."}, "doubts": ["Some of these results are doubtful; see the notes after them."], "the_film's_bulk": {"lattice": "stress-free", "atoms_in_its_cell": 10, "that_cell's_r²SCAN+rVV10_edges_A": [5.64, 5.64, 4.257], "angles_deg": [90.0, 90.0, 90.0], "gaps_eV": {"r²SCAN+rVV10": 2.8, "PBEsol": 2.39, "LDA": 2.34, "RPBE": 2.49, "TASK": 3.41, "HSE06": 3.51}, "the_polar_phase's_r²SCAN+rVV10_polarisation_across_the_film_uC_per_cm2": 84.5, "its_PBEsol_optical_permittivity": 6.25}, "the_electrodes": {"crystal": "fcc Cu", "face": "Cu(001)", "r²SCAN+rVV10_bulk_a_b_c_A": [3.569, 3.569, 3.569], "principal_strains_to_fit_the_film_percent": [0.0, 0.0], "atomic_planes": 6, "atoms_in_its_first_plane": {"Cu": 5}}, "on_switching": {"about": "Each electrode starts from one registry in both polarities, but this stack has no rotation axis to hold it, so its faces can slide and distort as they relax. The effective screening length is ε₀ times the barrier's change over the displacement field's, and is negative where that bonding outweighs the imperfect screening.", "the_bottom_electrode": {"electron_barrier_with_the_polarisation_pointing_away_less_towards_it_eV": {"r²SCAN+rVV10": 1.08, "PBEsol": 1.02, "LDA": 1.03, "RPBE": 1.02, "the_methods_agree_in_sign": "yes", "PBEsol_on_a_finer_k-mesh": 1.01}, "r²SCAN+rVV10_effective_screening_length_A": 0.06}, "the_top_electrode": {"electron_barrier_with_the_polarisation_pointing_away_less_towards_it_eV": {"r²SCAN+rVV10": 0.0, "PBEsol": 0.07, "LDA": 0.1, "RPBE": 0.08, "the_methods_agree_in_sign": "too close to tell", "PBEsol_on_a_finer_k-mesh": 0.06}, "r²SCAN+rVV10_effective_screening_length_A": 0.0}, "built-in_voltage_as_the_top's_electron_barrier_less_the_bottom's_interpolated_to_no_displacement_field_V": {"r²SCAN+rVV10": 0.06, "PBEsol": 0.11, "LDA": 0.11, "RPBE": 0.1, "the_methods_agree_in_sign": "yes"}, "mean_of_the_two_electron_barriers_upwards_less_downwards_eV": {"r²SCAN+rVV10": 0.54, "PBEsol": 0.47, "LDA": 0.47, "RPBE": 0.47, "the_methods_agree_in_sign": "yes"}, "energy_polarised_upwards_less_downwards_J_per_m2": {"r²SCAN+rVV10": -0.87, "PBEsol": -0.84, "LDA": -0.79, "RPBE": -1.05, "the_methods_agree_in_sign": "yes", "PBEsol_on_a_finer_k-mesh": -0.84}, "r²SCAN+rVV10_voltage_on_the_top_electrode_that_would_make_both_equally_stable_to_first_order_V": 0.54}, "polarised_upwards": {"outcome": "It stays polar, with 97% of the bulk's polarisation across its middle.", "between_the_outermost_cation_planes_A": 32.13, "barriers_at_the_bottom_and_top_eV": {"HSE06's edges on r²SCAN+rVV10's line-up": {"for_electrons": [1.74, 1.26], "for_holes": [1.77, 2.26]}, "r²SCAN+rVV10": {"for_electrons": [1.44, 0.96], "for_holes": [1.37, 1.85]}, "PBEsol": {"for_electrons": [1.2, 0.76], "for_holes": [1.2, 1.63]}, "LDA": {"for_electrons": [1.16, 0.7], "for_holes": [1.19, 1.65]}, "RPBE": {"for_electrons": [1.24, 0.78], "for_holes": [1.26, 1.71]}, "PBEsol_on_a_finer_k-mesh": {"for_electrons": [1.2, 0.77], "for_holes": [1.2, 1.63]}}, "upward_field_in_the_film_MV_per_cm": {"r²SCAN+rVV10": -1.5, "PBEsol": -1.4, "LDA": -1.4, "RPBE": -1.4}, "r²SCAN+rVV10_in_the_middle": {"upward_polarisation_of_its_structure_at_no_field_uC_per_cm2": 82.0, "upward_displacement_field_uC_per_cm2": 81.2, "strain_across_the_film_percent": -0.1}, "r²SCAN+rVV10_cation_planes_from_the_bottom": {"height_A": [0.0, 2.27, 4.21, 6.55, 8.46, 10.8, 12.71, 15.06, 16.97, 19.31, 21.22, 23.56, 25.47, 27.8, 29.7, 32.13], "cations'_offset_above_their_layer's_anions_A": [0.37, 0.43, 0.35, 0.46, 0.35, 0.47, 0.35, 0.47, 0.35, 0.47, 0.35, 0.46, 0.35, 0.45, 0.35, 0.56], "that_offset_in_the_bulk_A": [0.36, 0.48, 0.36, 0.48, 0.36, 0.48, 0.36, 0.48, 0.36, 0.48, 0.36, 0.48, 0.36, 0.48, 0.36, 0.48], "states_at_the_Fermi_level_per_eV_and_cation": [0.026, 0.0058, 0.0017, 9.1e-05, 5.8e-05, 2.4e-06, 3.2e-06, 2.4e-07, 1.6e-06, 2.4e-06, 3e-05, 0.0001, 0.00077, 0.0065, 0.022, 0.22], "cations'_mean_Bader_charge_e": [2.38, 1.41, 2.46, 1.4, 2.46, 1.4, 2.46, 1.4, 2.46, 1.4, 2.46, 1.4, 2.46, 1.4, 2.47, 0.96]}, "r²SCAN+rVV10_interfaces": {"bottom": {"outermost_cations_to_the_electrode's_first_plane_A": 2.37, "that_plane's_buckling_A": 0.53, "outermost_non-metals'_heights_beyond_those_cations_A": {"O": [0.37, 0.37, 0.37, 0.37]}, "contacts_from_the_film_to_the_electrode": [{"pair": "O–Cu", "per_nm2": 12.6, "shortest_and_mean_A": [1.95, 1.95]}, {"pair": "Zr–Cu", "per_nm2": 15.7, "shortest_and_mean_A": [2.74, 3.16]}, {"pair": "Ti–Cu", "per_nm2": 12.6, "shortest_and_mean_A": [2.93, 2.96]}], "Bader_charge_of_the_electrode's_nearer_half_e_per_nm2": 2.74, "outermost_non-metals'_mean_Bader_charges_e": {"O": -1.24}, "search": "PET-MAD relaxed 2 structures, and DFT tried 2. In J/m² over the chosen one, as the mean of both polarities, they had 0.00, 0.04 in r²SCAN+rVV10, roughly, and 0.00, 0.06 on PET-MAD."}, "top": {"outermost_cations_to_the_electrode's_first_plane_A": 2.44, "that_plane's_buckling_A": 0.15, "outermost_non-metals'_heights_beyond_those_cations_A": {"O": [-0.65, -0.46]}, "contacts_from_the_film_to_the_electrode": [{"pair": "Pb–Cu", "per_nm2": 12.6, "shortest_and_mean_A": [2.7, 2.78]}], "Bader_charge_of_the_electrode's_nearer_half_e_per_nm2": -0.88, "outermost_non-metals'_mean_Bader_charges_e": {"O": -1.21}, "search": "PET-MAD relaxed 2 structures, and DFT tried 2. In J/m² over the chosen one, as the mean of both polarities, they had 0.00, 0.13 in r²SCAN+rVV10, roughly, and 0.00, 0.18 on PET-MAD."}}, "r²SCAN+rVV10_structure": {"formula": "Ti8O48Zr8Pb16Cu30", "cell_A": [[5.64, 0.0, 0.0], [0.0, 5.64, 0.0], [0.564, 1.692, 45.846]], "only_these_atoms_are_printed": "those from 0.7 Å inside the outermost cations' planes to 3.7 Å outside", "atoms_x_y_z_A": "Cu 2.76 0.07 -2.78; Cu 4.90 1.16 -2.27; Cu 3.87 3.57 -2.26; Cu 1.68 2.20 -2.26; Cu 0.64 4.60 -2.25; O 1.12 4.42 -0.37; O 1.57 1.71 -0.37; O 4.49 1.26 -0.37; O 4.06 3.97 -0.37; Zr 2.82 0.01 -0.05; Ti 5.64 2.83 0.05; O 0.14 2.46 31.47; O 3.01 0.35 31.67; Pb 2.59 2.64 32.12; Pb 5.36 0.11 32.14; Cu 2.75 0.11 34.47; Cu 3.86 3.46 34.58; Cu 0.47 4.60 34.59; Cu 5.01 1.23 34.61; Cu 1.59 2.36 34.62"}}, "polarised_downwards": {"outcome": "It stays polar, with 96% of the bulk's polarisation across its middle.", "between_the_outermost_cation_planes_A": 31.59, "barriers_at_the_bottom_and_top_eV": {"HSE06's edges on r²SCAN+rVV10's line-up": {"for_electrons": [0.66, 1.26], "for_holes": [2.86, 2.25]}, "r²SCAN+rVV10": {"for_electrons": [0.36, 0.96], "for_holes": [2.45, 1.85]}, "PBEsol": {"for_electrons": [0.18, 0.84], "for_holes": [2.21, 1.56]}, "LDA": {"for_electrons": [0.13, 0.79], "for_holes": [2.21, 1.55]}, "RPBE": {"for_electrons": [0.22, 0.86], "for_holes": [2.27, 1.63]}, "PBEsol_on_a_finer_k-mesh": {"for_electrons": [0.19, 0.83], "for_holes": [2.21, 1.57]}}, "upward_field_in_the_film_MV_per_cm": {"r²SCAN+rVV10": 1.9, "PBEsol": 2.1, "LDA": 2.1, "RPBE": 2.0}, "r²SCAN+rVV10_in_the_middle": {"upward_polarisation_of_its_structure_at_no_field_uC_per_cm2": -80.9, "upward_displacement_field_uC_per_cm2": -79.8, "strain_across_the_film_percent": -0.3}, "r²SCAN+rVV10_cation_planes_from_the_bottom": {"height_A": [0.0, 1.91, 4.21, 6.12, 8.45, 10.36, 12.7, 14.61, 16.94, 18.86, 21.19, 23.1, 25.44, 27.34, 29.66, 31.59], "cations'_offset_above_their_layer's_anions_A": [-0.37, -0.42, -0.34, -0.45, -0.34, -0.46, -0.34, -0.46, -0.34, -0.46, -0.34, -0.46, -0.33, -0.44, -0.36, -0.88], "that_offset_in_the_bulk_A": [-0.36, -0.48, -0.36, -0.48, -0.36, -0.48, -0.36, -0.48, -0.36, -0.48, -0.36, -0.48, -0.36, -0.48, -0.36, -0.48], "states_at_the_Fermi_level_per_eV_and_cation": [0.2, 0.011, 0.0065, 0.0002, 0.0003, 8.2e-06, 1.6e-05, 7.3e-07, 2.2e-06, 5.5e-06, 2e-05, 7.1e-05, 0.00052, 0.0016, 0.018, 0.051], "cations'_mean_Bader_charge_e": [2.27, 1.39, 2.46, 1.4, 2.46, 1.4, 2.46, 1.4, 2.46, 1.4, 2.46, 1.4, 2.47, 1.4, 2.44, 1.28]}, "r²SCAN+rVV10_interfaces": {"bottom": {"outermost_cations_to_the_electrode's_first_plane_A": 2.37, "that_plane's_buckling_A": 0.28, "outermost_non-metals'_heights_beyond_those_cations_A": {"O": [-0.39, -0.38, -0.35, -0.34]}, "contacts_from_the_film_to_the_electrode": [{"pair": "Zr–Cu", "per_nm2": 15.7, "shortest_and_mean_A": [2.58, 3.22]}, {"pair": "Ti–Cu", "per_nm2": 12.6, "shortest_and_mean_A": [2.91, 2.93]}], "Bader_charge_of_the_electrode's_nearer_half_e_per_nm2": -1.52, "outermost_non-metals'_mean_Bader_charges_e": {"O": -1.27}, "search": "PET-MAD relaxed 2 structures, and DFT tried 2. In J/m² over the chosen one, as the mean of both polarities, they had 0.00, 0.04 in r²SCAN+rVV10, roughly, and 0.00, 0.06 on PET-MAD."}, "top": {"outermost_cations_to_the_electrode's_first_plane_A": 2.51, "that_plane's_buckling_A": 0.27, "outermost_non-metals'_heights_beyond_those_cations_A": {"O": [0.34, 1.43]}, "contacts_from_the_film_to_the_electrode": [{"pair": "O–Cu", "per_nm2": 15.7, "shortest_and_mean_A": [1.98, 2.07]}, {"pair": "Pb–Cu", "per_nm2": 12.6, "shortest_and_mean_A": [2.84, 2.86]}], "this_face_has_reacted": "The electrode took 1 of the film's O in each cell, against 2 of its cations in a plane.", "Bader_charge_of_the_electrode's_nearer_half_e_per_nm2": 2.85, "outermost_non-metals'_mean_Bader_charges_e": {"O": -1.2}, "search": "PET-MAD relaxed 2 structures, and DFT tried 2. In J/m² over the chosen one, as the mean of both polarities, they had 0.00, 0.13 in r²SCAN+rVV10, roughly, and 0.00, 0.18 on PET-MAD."}}, "r²SCAN+rVV10_structure": {"formula": "O48Pb16Ti8Zr8Cu30", "cell_A": [[5.64, 0.0, 0.0], [0.0, 5.64, 0.0], [0.564, 1.692, 45.395]], "only_these_atoms_are_printed": "those from 0.7 Å inside the outermost cations' planes to 3.7 Å outside", "atoms_x_y_z_A": "Cu 2.81 5.61 -2.59; Cu 5.00 1.12 -2.32; Cu 3.96 3.41 -2.31; Cu 1.66 2.17 -2.31; Cu 0.61 4.47 -2.30; Zr 2.81 0.01 -0.01; Ti 5.62 2.83 0.01; O 1.26 4.27 0.34; O 1.43 1.56 0.35; O 4.35 1.40 0.38; O 4.19 4.11 0.39; Pb 2.85 2.69 31.59; Pb 0.18 0.03 31.60; O 2.67 0.18 31.93; O 0.01 2.74 33.03; Cu 2.80 5.60 33.89; Cu 0.51 4.45 34.14; Cu 3.94 3.32 34.14; Cu 5.07 1.10 34.16; Cu 1.66 2.25 34.17"}}, "notes_on_the_results": {"doubts": ["With the film polarised downwards, the top face reacted in the search and isn't abrupt, as the electrode took 1 of the film's O in each cell, against 2 of its cations in a plane.", "With the film polarised downwards, in PBEsol, LDA and RPBE a band edge at a face is within 0.3 eV of the Fermi level or past it, which may pin those methods there."]}, "run_times": ["r²SCAN+rVV10 relaxation of the film's bulk crystal in VASP (10 atoms): 1,257 s on 32 vCPUs (AMD EPYC).", "r²SCAN+rVV10, PBEsol, LDA, RPBE, TASK band edges of the film's bulk crystal in VASP (10 atoms): 85 s on 32 vCPUs (Intel Xeon).", "r²SCAN+rVV10, HSE06 band edges of the film's bulk crystal in VASP (10 atoms): 693 s on 32 vCPUs (Intel Xeon).", "r²SCAN+rVV10 Berry phases and PBEsol optical permittivity of the film's bulk crystal in VASP (10 atoms): 936 s on 32 vCPUs (AMD EPYC).", "r²SCAN+rVV10 relaxation of an electrode's bulk crystal in VASP (4 atoms): 247 s on 16 vCPUs (AMD EPYC).", "search for an interface's structure with the learned potential PET-MAD, 4 runs (64 to 66 atoms): 52 to 54 s each on 8 vCPUs (AMD EPYC).", "first relaxation of a capacitor with the learned potential PET-MAD, 6 runs (74 to 110 atoms): 24 to 40 s each on 8 vCPUs (AMD EPYC).", "r²SCAN+rVV10 relaxation of a capacitor in VASP, with steps from PET-MAD, 6 runs (74 to 110 atoms): 2,707 to 12,326 s each on 32 vCPUs (AMD EPYC, Intel Xeon).", "r²SCAN+rVV10 single point of a capacitor in VASP, with Bader charges by critic2, 2 runs (110 atoms): 2,384 to 2,499 s each on 32 vCPUs (AMD EPYC).", "PBEsol, LDA, RPBE single points of a capacitor in VASP, 2 runs (110 atoms): 2,714 to 3,213 s each on 32 vCPUs (AMD EPYC).", "PBEsol single point of a capacitor in VASP, 2 runs (110 atoms): 2,661 to 3,339 s each on 32 vCPUs (AMD EPYC, Intel Xeon).", "r²SCAN+rVV10 single point of a capacitor with spin in VASP, 2 runs (110 atoms): 4,994 to 5,734 s each on 32 vCPUs (AMD EPYC).", "single points of a capacitor in VASP, with no result, 2 runs: 3,174 to 4,576 s each on 32 vCPUs (AMD EPYC, Intel Xeon).", "r²SCAN+rVV10 band edges and Berry phase of a crystal that repeats the film's middle in VASP, 2 runs (10 atoms): 86 to 115 s each on 32 vCPUs (AMD EPYC, Intel Xeon)."]}